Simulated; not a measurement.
{"formula": "FeIrAl2", "space_group": "P4/mmm", "property": "magnetocrystalline anisotropy and orbital moments", "method": {"name": "r²SCAN with spin–orbit coupling, in the projected form, by second variation, summed by tetrahedra", "program": "dft", "known_error": "On 20 ferromagnetic metals in our tests, given their measured structures and orders, it had the measured easy direction for 16 and the anisotropy constant within a factor of two for 10, but another order can reverse its sign. r²SCAN has no unique form for spins that can tilt. On 60 random magnets with small cells, in the DFT code but with smearing, older PAW data and coarser k-meshes, the spin–orbit part in its multicollinear form, which we trust less, differed from the projected form's by a median of 21%, and had the other sign for 6. In the projected form, second variation came within 10% of self-consistent runs for 56 of the 58 of those that had both."}, "notes": ["In the calculated order, spins are opposed in all of the Fe–Fe pairs at 2.89 Å and in none at 4.09 Å. The real crystal's pattern can be another.", "With so heavy an element, second variation can be a third off a self-consistent result.", "The anisotropy is for 0 K, and includes the dipolar energy. We haven't tested the orbital moments against measurements.", "The remaining notes are on the crystal's structure and ground state.", "r²SCAN puts the magnetic metals Cr, Fe and Co too low in energy beside many of their compounds, so one that has been made can seem unstable, most of all where that element is among its competing phases.", "r²SCAN can give a metal moments that are too large, or that the real one lacks, and can choose the wrong order."], "structure": {"cell": {"a": 2.892, "c": 6.258}, "sites": [["Fe", "1a", 0, 0, 0], ["Ir", "1b", 0, 0, 0.5], ["Al", "2h", 0.5, 0.5, 0.2498]], "relaxed_in": "r²SCAN", "starting_structure": "a calculated one from the Alexandria database"}, "values": {"anisotropy_constant_MJ_per_m3": 1.17, "anisotropy_energy_meV_per_magnetic_atom": 0.38, "easy_axis": "c", "direction_is_clear_of_the_k_point_error": true, "orbital_moments_μB": {"spins along c": {"Fe": 0.055, "Ir": 0.007}, "spins along a": {"Fe": 0.028, "Ir": 0.034}}}, "ground_state": {"method": "r²SCAN", "program": "dft", "energy_above_hull_meV_per_atom": 61, "magnetic_order": "antiferromagnetic"}, "notes_on_the_results": {"notes": ["Spin–orbit coupling is added to the collinear state by second variation. In r²SCAN the spin moments within atomic spheres are Fe ±2.13, Ir ±0.12 μB.", "The easy axis is c. Spins at right angles to it, along a, cost 0.384 meV per magnetic atom more, so K = 1.17 MJ/m³, to within about 0.04 from the k-points and how they are summed.", "In meV per magnetic atom, the energy along a less that along c is made of +0.359 from spin–orbit coupling in second variation with smearing, +0.004 from removing the smearing and +0.021 from the dipolar fields between the atoms (without a sample's shape). Half the change in each element's spin–orbit energy is Fe +0.032, Ir +0.334, Al −0.009. That splits what two elements cause together equally between them, and would add up to the first part if second order were exact.", "Orbital moments are means over a site's atoms, projected on orthogonalised (Löwdin) atomic orbitals, in second variation, and positive where parallel to the atom's spin.", "The dipolar part is summed over the spin density of the run without spin–orbit coupling. It leaves out each atom's field on itself, taking an atom to be all the points that lie nearest to it. With touching spheres as the atoms, it would be +0.018 meV per magnetic atom, in place of +0.021.", "In its projected form, r²SCAN sees the spin density only along the direction that is being tested, so a tilt of the spins away from that direction has no exchange field.", "The finest k-mesh has 3,456 points. The directions' energies are summed on it by tetrahedra, which have no smearing but converge more slowly with the k-mesh. The density, the spin and orbital moments and the elements' shares have a Gaussian smearing of 0.1 eV. The PAW data and the cutoff, of 627 eV, are the defaults of the DFT code."]}, "run_times": {"this_property": ["r²SCAN single point (8 atoms, 432 k-points, spin-polarised): 17 s on 4 vCPUs (Intel Xeon).", "NumPy and SciPy, dipolar sum over the spin density: 4 s on 4 vCPUs (Intel Xeon).", "r²SCAN single point with force-theorem magnetic anisotropy, continued from the converged state (8 atoms, 432 k-points, 3,456-point k-mesh for the non-self-consistent bands, spin-polarised): 1.9 min on 4 vCPUs (Intel Xeon).", "Together these used 8.9 vCPU-minutes."]}}